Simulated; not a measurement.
{"series": "cyclo[CH2CHCHCHCHCH]* → C6H6* + H* (C6H6 is benzene, C6H6), on the clean faces of conductors", "what_changes": "the face", "about": "These values are gathered from the members' own records, and the series may have further members that aren't given here. A pair of members is compared in the methods that have both. The methods disagree on it if two put it in opposite orders, each by more than any stated margin, and it's otherwise too close to tell if one is within that margin. Signs are counted likewise. A percentage is null where the mean size is within the margin. Agreement between methods doesn't show that they're right.", "quantities": [{"quantity": "the reaction's energy, in eV", "methods_and_checks": ["Plane-wave PAW DFT. rev-vdW-DF2 made the structures and vibrations, from starts that learned potentials proposed, and r²SCAN+rVV10, optB88-vdW and RPBE are single points on those structures. optB88-vdW is close kin to rev-vdW-DF2, so their agreement shows little, and RPBE has no dispersion, so it binds large fragments too weakly. A star marks what is adsorbed. Each fragment is alone in its cell on a clean face, where a film that grows is crowded and rough. Energies are electronic, with no zero-point energy unless they say so. Against 9 binding energies of H, O and small molecules on Ru, Rh and Ir, derived from measurements, the mean absolute error was 0.33 eV (29% of the mean size) in rev-vdW-DF2, 0.49 (43%) in r²SCAN+rVV10, 0.33 (29%) in optB88-vdW and 0.29 (25%) in RPBE. In rev-vdW-DF2, all of them were too strong. RPBE's error is mostly that of NH₃ and two alkanes, which it binds too weakly or not at all. In rev-vdW-DF2, 7 differences between them of over 0.2 eV (0.61 on average) were 25% off, and 100% had the right sign. So rev-vdW-DF2 missed our pass mark (0.2 eV and 25%, with differences under 50% off and 85% right in sign). Trends between faces are barely tested. No measured case had a halogen, a precursor or a large ligand, or was on Mo or a compound."], "members": [{"member": "Al₃Ti(110)", "rev-vdW-DF2": -0.34, "r²SCAN+rVV10": -0.34, "optB88-vdW": -0.38, "RPBE": -0.46}, {"member": "C49-TiSi₂(021)", "note": "cyclo[CH2CHCHCHCHCH]* moves an atom of the slab by 1.41 Å, so it doesn't simply lie on the face as that was cut.", "rev-vdW-DF2": -0.1, "r²SCAN+rVV10": 0.0, "optB88-vdW": -0.23, "RPBE": -0.94}, {"member": "C54-TiSi₂(111)", "rev-vdW-DF2": -0.54, "r²SCAN+rVV10": -0.55, "optB88-vdW": -0.62, "RPBE": -0.78}, {"member": "C54-TiSi₂(131)", "rev-vdW-DF2": -0.4, "r²SCAN+rVV10": -0.33, "optB88-vdW": -0.44, "RPBE": -0.44}, {"member": "Co(0001)", "rev-vdW-DF2": -0.63, "r²SCAN+rVV10": -0.58, "optB88-vdW": -0.56, "RPBE": -0.47}, {"member": "CsCl-type RuSi(110)", "rev-vdW-DF2": -0.01, "r²SCAN+rVV10": -0.01, "optB88-vdW": -0.03, "RPBE": -0.05}, {"member": "Cu(111)", "rev-vdW-DF2": -0.51, "r²SCAN+rVV10": -0.45, "optB88-vdW": -0.63, "RPBE": -0.89}, {"member": "Ir(100)", "rev-vdW-DF2": -0.67, "r²SCAN+rVV10": -0.79, "optB88-vdW": -0.61, "RPBE": -0.57}, {"member": "Ir(111)", "rev-vdW-DF2": -0.47, "r²SCAN+rVV10": -0.54, "optB88-vdW": -0.41, "RPBE": -0.35}, {"member": "Ir(211)", "rev-vdW-DF2": -0.47, "r²SCAN+rVV10": -0.59, "optB88-vdW": -0.4, "RPBE": -0.36}, {"member": "Mo(110)", "rev-vdW-DF2": -0.84, "r²SCAN+rVV10": -0.87, "optB88-vdW": -0.87, "RPBE": -0.83}, {"member": "Mo(111)", "rev-vdW-DF2": -0.6, "r²SCAN+rVV10": -0.73, "optB88-vdW": -0.53, "RPBE": -0.5}, {"member": "Mo(321)", "rev-vdW-DF2": -0.72, "r²SCAN+rVV10": -0.81, "optB88-vdW": -0.69, "RPBE": -0.58}, {"member": "Mo₃Si(110)", "rev-vdW-DF2": 0.4, "r²SCAN+rVV10": 0.41, "optB88-vdW": 0.24, "RPBE": -0.14}, {"member": "Mo₅Si₃(110)", "rev-vdW-DF2": -0.1, "r²SCAN+rVV10": -0.12, "optB88-vdW": -0.06, "RPBE": -0.06}, {"member": "Ni(111)", "rev-vdW-DF2": -0.71, "r²SCAN+rVV10": -0.61, "optB88-vdW": -0.66, "RPBE": -0.56}, {"member": "Pt(111)", "rev-vdW-DF2": -0.38, "r²SCAN+rVV10": -0.52, "optB88-vdW": -0.26, "RPBE": -0.22}, {"member": "Rh(100)", "rev-vdW-DF2": -0.82, "r²SCAN+rVV10": -0.93, "optB88-vdW": -0.77, "RPBE": -0.71}, {"member": "Rh(111)", "rev-vdW-DF2": -0.6, "r²SCAN+rVV10": -0.66, "optB88-vdW": -0.53, "RPBE": -0.47}, {"member": "Rh(211)", "rev-vdW-DF2": -0.6, "r²SCAN+rVV10": -0.7, "optB88-vdW": -0.55, "RPBE": -0.49}, {"member": "Ru(0001)", "rev-vdW-DF2": -0.62, "r²SCAN+rVV10": -0.7, "optB88-vdW": -0.53, "RPBE": -0.48}, {"member": "Ru(10-11)", "rev-vdW-DF2": -0.8, "r²SCAN+rVV10": -0.92, "optB88-vdW": -0.66, "RPBE": -0.6}, {"member": "Ru(10-15)", "rev-vdW-DF2": -0.55, "r²SCAN+rVV10": -0.59, "optB88-vdW": -0.48, "RPBE": -0.33}, {"member": "RuAl(100)", "rev-vdW-DF2": -0.07, "r²SCAN+rVV10": -0.02, "optB88-vdW": -0.11, "RPBE": -0.12}, {"member": "RuAl(110)", "rev-vdW-DF2": -0.47, "r²SCAN+rVV10": -0.67, "optB88-vdW": -0.39, "RPBE": -0.36}, {"member": "TiN(100)", "rev-vdW-DF2": 0.23, "r²SCAN+rVV10": 0.26, "optB88-vdW": 0.15, "RPBE": -0.1}, {"member": "TiSi(210)", "rev-vdW-DF2": -0.42, "r²SCAN+rVV10": -0.5, "optB88-vdW": -0.59, "RPBE": -0.89}, {"member": "Ti₅Si₃(0001)", "note": "cyclo[CH2CHCHCHCHCH]* has no spin in r²SCAN+rVV10, which would make the slab a stronger magnet. Its energy includes rev-vdW-DF2's change with spin less the clean slab's, of -0.01 eV. cyclo[CH2CHCHCHCHCH]* had the program's warning on its electronic state: unconfirmed state. C6H6* has no spin in r²SCAN+rVV10, which would make the slab a stronger magnet. Its energy includes rev-vdW-DF2's change with spin less the clean slab's, of -0.01 eV. C6H6* had the program's warning on its electronic state: unconfirmed state. H* has no spin in r²SCAN+rVV10, which would make the slab a stronger magnet. Its energy includes rev-vdW-DF2's change with spin less the clean slab's, of -0.03 eV. H* had the program's warning on its electronic state: changed order, unconfirmed state.", "rev-vdW-DF2": -1.25, "r²SCAN+rVV10": -1.35, "optB88-vdW": -1.3, "RPBE": -1.25}, {"member": "W(110)", "rev-vdW-DF2": -0.84, "r²SCAN+rVV10": -0.91, "optB88-vdW": -0.87, "RPBE": -0.86}, {"member": "hexagonal MoSi₂(10-11)", "rev-vdW-DF2": -0.34, "r²SCAN+rVV10": -0.26, "optB88-vdW": -0.5, "RPBE": -0.81}, {"member": "tetragonal MoSi₂(110)", "rev-vdW-DF2": 0.17, "r²SCAN+rVV10": 0.22, "optB88-vdW": -0.01, "RPBE": -0.22}, {"member": "tetragonal MoSi₂(112)", "rev-vdW-DF2": -0.2, "r²SCAN+rVV10": -0.26, "optB88-vdW": -0.23, "RPBE": -0.27}, {"member": "tetragonal WSi₂(112)", "rev-vdW-DF2": -0.22, "r²SCAN+rVV10": -0.3, "optB88-vdW": -0.25, "RPBE": -0.29}, {"member": "β-Mo₂N(001)", "rev-vdW-DF2": -0.7, "r²SCAN+rVV10": -0.68, "optB88-vdW": -0.65, "RPBE": -0.62}, {"member": "γ-TiAl(110)", "rev-vdW-DF2": -0.85, "r²SCAN+rVV10": -0.89, "optB88-vdW": -0.89, "RPBE": -0.97}], "agreement": {"margin": 0.05, "all methods but RPBE": {"on_each_member's_sign": {"agree": 31, "disagree": 0, "too_close_to_tell": 4}, "on_each_pair's_order": {"agree": 449, "disagree": 38, "too_close_to_tell": 108}}, "all methods": {"on_each_member's_sign": {"agree": 29, "disagree": 3, "too_close_to_tell": 3}, "on_each_pair's_order": {"agree": 380, "disagree": 113, "too_close_to_tell": 102}}, "r²SCAN+rVV10 against rev-vdW-DF2": {"on_each_member's_sign": {"agree": 32, "disagree": 0, "too_close_to_tell": 3}, "on_each_pair's_order": {"agree": 502, "disagree": 8, "too_close_to_tell": 85}, "mean_difference": -0.0357, "mean_absolute_difference_as_percent_of_the_mean_size": 14.1, "mean_absolute_difference_in_changes_between_members_as_percent_of_their_mean_size": 23.0}, "optB88-vdW against rev-vdW-DF2": {"on_each_member's_sign": {"agree": 33, "disagree": 0, "too_close_to_tell": 2}, "on_each_pair's_order": {"agree": 486, "disagree": 18, "too_close_to_tell": 91}, "mean_difference": -0.00743, "mean_absolute_difference_as_percent_of_the_mean_size": 14.7, "mean_absolute_difference_in_changes_between_members_as_percent_of_their_mean_size": 25.7}, "RPBE against rev-vdW-DF2": {"on_each_member's_sign": {"agree": 31, "disagree": 3, "too_close_to_tell": 1}, "on_each_pair's_order": {"agree": 414, "disagree": 91, "too_close_to_tell": 90}, "mean_difference": -0.0571, "mean_absolute_difference_as_percent_of_the_mean_size": 36.2, "mean_absolute_difference_in_changes_between_members_as_percent_of_their_mean_size": 68.4}}}, {"quantity": "the barrier, as the rise from the reactants to the highest of them, the top and the products, in eV", "methods_and_checks": ["Plane-wave PAW DFT. rev-vdW-DF2 made the structures and vibrations, from starts that learned potentials proposed, and r²SCAN+rVV10, optB88-vdW and RPBE are single points on those structures. optB88-vdW is close kin to rev-vdW-DF2, so their agreement shows little, and RPBE has no dispersion, so it binds large fragments too weakly. A star marks what is adsorbed. Each fragment is alone in its cell on a clean face, where a film that grows is crowded and rough. Energies are electronic, with no zero-point energy unless they say so. Against 15 barriers of small molecules on Ru, Rh, Ir and NiAl, derived from measurements (three are those of functionals that match molecular beams, one of them RPBE), the mean absolute error was 0.41 eV (46% of the mean size) in rev-vdW-DF2, 0.50 (55%) in r²SCAN+rVV10, 0.35 (39%) in optB88-vdW and 0.16 (18%) in RPBE. On average rev-vdW-DF2 put the 7 from the gas 0.56 eV (77%) too low, the 5 splittings on the surface 0.29 eV (31%) too low and the 3 recombinations 0.28 eV (22%) too high. In rev-vdW-DF2, 29 differences between them of over 0.2 eV (0.87 on average) were 58% off, and 86% had the right sign. So rev-vdW-DF2 missed our pass mark (0.2 eV and 25%, with differences under 50% off and 85% right in sign). RPBE met it. Trends between faces are barely tested. No measured case had a halogen, a precursor or a large ligand, or was on Mo or a silicide."], "members": [{"member": "Al₃Ti(110)", "rev-vdW-DF2": 0.74, "r²SCAN+rVV10": 0.82, "optB88-vdW": 0.8, "RPBE": 0.87}, {"member": "C49-TiSi₂(021)", "note": "cyclo[CH2CHCHCHCHCH]* moves an atom of the slab by 1.41 Å, so it doesn't simply lie on the face as that was cut.", "rev-vdW-DF2": 1.0, "r²SCAN+rVV10": 1.17, "optB88-vdW": 0.93, "RPBE": 0.28}, {"member": "C54-TiSi₂(111)", "rev-vdW-DF2": 0.54, "r²SCAN+rVV10": 0.59, "optB88-vdW": 0.55, "RPBE": 0.5}, {"member": "C54-TiSi₂(131)", "rev-vdW-DF2": 0.7, "r²SCAN+rVV10": 0.84, "optB88-vdW": 0.69, "RPBE": 0.62}, {"member": "Co(0001)", "rev-vdW-DF2": 0.39, "r²SCAN+rVV10": 0.49, "optB88-vdW": 0.5, "RPBE": 0.55}, {"member": "CsCl-type RuSi(110)", "rev-vdW-DF2": 0.78, "r²SCAN+rVV10": 0.85, "optB88-vdW": 0.76, "RPBE": 0.71}, {"member": "Cu(111)", "rev-vdW-DF2": 0.6, "r²SCAN+rVV10": 0.74, "optB88-vdW": 0.54, "RPBE": 0.38}, {"member": "Ir(100)", "rev-vdW-DF2": 0.59, "r²SCAN+rVV10": 0.56, "optB88-vdW": 0.67, "RPBE": 0.66}, {"member": "Ir(111)", "rev-vdW-DF2": 0.44, "r²SCAN+rVV10": 0.41, "optB88-vdW": 0.54, "RPBE": 0.55}, {"member": "Ir(211)", "rev-vdW-DF2": 0.67, "r²SCAN+rVV10": 0.69, "optB88-vdW": 0.69, "RPBE": 0.7}, {"member": "Mo(110)", "rev-vdW-DF2": 0.1, "r²SCAN+rVV10": 0.12, "optB88-vdW": 0.12, "RPBE": 0.11}, {"member": "Mo(111)", "rev-vdW-DF2": 0.23, "r²SCAN+rVV10": 0.17, "optB88-vdW": 0.31, "RPBE": 0.32}, {"member": "Mo(321)", "rev-vdW-DF2": 0.21, "r²SCAN+rVV10": 0.22, "optB88-vdW": 0.26, "RPBE": 0.3}, {"member": "Mo₃Si(110)", "rev-vdW-DF2": 1.14, "r²SCAN+rVV10": 1.29, "optB88-vdW": 0.99, "RPBE": 0.81}, {"member": "Mo₅Si₃(110)", "rev-vdW-DF2": 0.85, "r²SCAN+rVV10": 0.85, "optB88-vdW": 0.89, "RPBE": 0.76}, {"member": "Ni(111)", "rev-vdW-DF2": 0.34, "r²SCAN+rVV10": 0.44, "optB88-vdW": 0.44, "RPBE": 0.48}, {"member": "Pt(111)", "rev-vdW-DF2": 0.7, "r²SCAN+rVV10": 0.65, "optB88-vdW": 0.81, "RPBE": 0.82}, {"member": "Rh(100)", "note": "The saddle's mode hardly changes the reacting C–H distance, so it's mainly another motion, such as a turn, a slide or an approach to the slab.", "rev-vdW-DF2": 0.22, "r²SCAN+rVV10": 0.18, "optB88-vdW": 0.28, "RPBE": 0.29}, {"member": "Rh(111)", "rev-vdW-DF2": 0.34, "r²SCAN+rVV10": 0.33, "optB88-vdW": 0.43, "RPBE": 0.44}, {"member": "Rh(211)", "rev-vdW-DF2": 0.38, "r²SCAN+rVV10": 0.34, "optB88-vdW": 0.46, "RPBE": 0.5}, {"member": "Ru(0001)", "rev-vdW-DF2": 0.47, "r²SCAN+rVV10": 0.51, "optB88-vdW": 0.53, "RPBE": 0.55}, {"member": "Ru(10-11)", "note": "The saddle's mode hardly changes the reacting C–H distance, so it's mainly another motion, such as a turn, a slide or an approach to the slab.", "rev-vdW-DF2": 0.26, "r²SCAN+rVV10": 0.22, "optB88-vdW": 0.37, "RPBE": 0.42}, {"member": "Ru(10-15)", "rev-vdW-DF2": 0.32, "r²SCAN+rVV10": 0.34, "optB88-vdW": 0.42, "RPBE": 0.55}, {"member": "RuAl(100)", "rev-vdW-DF2": 0.96, "r²SCAN+rVV10": 0.88, "optB88-vdW": 0.94, "RPBE": 0.84}, {"member": "RuAl(110)", "rev-vdW-DF2": 0.63, "r²SCAN+rVV10": 0.65, "optB88-vdW": 0.67, "RPBE": 0.72}, {"member": "TiN(100)", "rev-vdW-DF2": 0.7, "r²SCAN+rVV10": 0.78, "optB88-vdW": 0.67, "RPBE": 0.53}, {"member": "TiSi(210)", "rev-vdW-DF2": 0.51, "r²SCAN+rVV10": 0.5, "optB88-vdW": 0.39, "RPBE": 0.14}, {"member": "Ti₅Si₃(0001)", "note": "cyclo[CH2CHCHCHCHCH]* has no spin in r²SCAN+rVV10, which would make the slab a stronger magnet. Its energy includes rev-vdW-DF2's change with spin less the clean slab's, of -0.01 eV. cyclo[CH2CHCHCHCHCH]* had the program's warning on its electronic state: unconfirmed state. C6H6* has no spin in r²SCAN+rVV10, which would make the slab a stronger magnet. Its energy includes rev-vdW-DF2's change with spin less the clean slab's, of -0.01 eV. C6H6* had the program's warning on its electronic state: unconfirmed state. H* has no spin in r²SCAN+rVV10, which would make the slab a stronger magnet. Its energy includes rev-vdW-DF2's change with spin less the clean slab's, of -0.03 eV. H* had the program's warning on its electronic state: changed order, unconfirmed state. The top has no spin in r²SCAN+rVV10, which would make the slab a stronger magnet. Its energy includes rev-vdW-DF2's change with spin less the clean slab's, of -0.02 eV. The top had the program's warning on its electronic state: unconfirmed state.", "rev-vdW-DF2": 0.62, "r²SCAN+rVV10": 0.67, "optB88-vdW": 0.61, "RPBE": 0.62}, {"member": "W(110)", "rev-vdW-DF2": 0.08, "r²SCAN+rVV10": 0.09, "optB88-vdW": 0.1, "RPBE": 0.09}, {"member": "hexagonal MoSi₂(10-11)", "rev-vdW-DF2": 0.93, "r²SCAN+rVV10": 1.04, "optB88-vdW": 0.87, "RPBE": 0.75}, {"member": "tetragonal MoSi₂(110)", "rev-vdW-DF2": 0.87, "r²SCAN+rVV10": 1.01, "optB88-vdW": 0.75, "RPBE": 0.63}, {"member": "tetragonal MoSi₂(112)", "rev-vdW-DF2": 0.77, "r²SCAN+rVV10": 0.74, "optB88-vdW": 0.73, "RPBE": 0.56}, {"member": "tetragonal WSi₂(112)", "rev-vdW-DF2": 0.86, "r²SCAN+rVV10": 0.85, "optB88-vdW": 0.83, "RPBE": 0.66}, {"member": "β-Mo₂N(001)", "rev-vdW-DF2": 0.22, "r²SCAN+rVV10": 0.25, "optB88-vdW": 0.27, "RPBE": 0.29}, {"member": "γ-TiAl(110)", "rev-vdW-DF2": 0.71, "r²SCAN+rVV10": 0.75, "optB88-vdW": 0.76, "RPBE": 0.76}], "agreement": {"margin": 0.05, "all methods but RPBE": {"on_each_member's_sign": {"agree": 35, "disagree": 0}, "on_each_pair's_order": {"agree": 479, "disagree": 18, "too_close_to_tell": 98}}, "all methods": {"on_each_member's_sign": {"agree": 35, "disagree": 0}, "on_each_pair's_order": {"agree": 386, "disagree": 88, "too_close_to_tell": 121}}, "r²SCAN+rVV10 against rev-vdW-DF2": {"on_each_member's_sign": {"agree": 35, "disagree": 0}, "on_each_pair's_order": {"agree": 511, "disagree": 3, "too_close_to_tell": 81}, "mean_difference": 0.0331, "mean_absolute_difference_as_percent_of_the_mean_size": 10.2, "mean_absolute_difference_in_changes_between_members_as_percent_of_their_mean_size": 24.2}, "optB88-vdW against rev-vdW-DF2": {"on_each_member's_sign": {"agree": 35, "disagree": 0}, "on_each_pair's_order": {"agree": 501, "disagree": 5, "too_close_to_tell": 89}, "mean_difference": 0.02, "mean_absolute_difference_as_percent_of_the_mean_size": 11.0, "mean_absolute_difference_in_changes_between_members_as_percent_of_their_mean_size": 25.2}, "RPBE against rev-vdW-DF2": {"on_each_member's_sign": {"agree": 35, "disagree": 0}, "on_each_pair's_order": {"agree": 407, "disagree": 71, "too_close_to_tell": 117}, "mean_difference": -0.0317, "mean_absolute_difference_as_percent_of_the_mean_size": 25.0, "mean_absolute_difference_in_changes_between_members_as_percent_of_their_mean_size": 63.4}}}]}